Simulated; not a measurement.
{"formula": "SrS", "space_group": "Fm-3m", "property": "the gap's shift by zero-point motion and by warming, and its slope", "method": {"name": "the gap with temperature, starting from the crystal as relaxed in r²SCAN+rVV10", "program": "VASP 6.6.1; our DFT code; the learned potential PET-OMAD; the learned potential PET-MAD", "settings": {"functional": "r2SCAN"}, "run_in": "r²SCAN", "by_quantity": ["band gap: r²SCAN+rVV10's gap plus its shift to 300 K, by r²SCAN's harmonic phonons, and in part a learned potential's expansion of a structure that it relaxed and DFT didn't", "slope of the gap with temperature, zero-point shift of the gap: r²SCAN's harmonic phonons, and in part a learned potential's expansion of a structure that it relaxed and DFT didn't"], "in_general": "Second-order perturbation theory (Allen, Heine and Cardona, non-adiabatic) shifts the ground state's band edges by PBEsol's or r²SCAN's harmonic phonons, corrected for long polar waves. Thermal expansion comes from a learned potential, which relaxes the crystal itself, and its effect from the ground state's method. Anharmonicity, spin–orbit coupling and excitons are omitted. PBE's zero-point shifts mostly lie within 25% of measured ones (Miglio and others, 2020), and slopes are usually too gentle. A run that names no functional takes r²SCAN where the tool allows that for the crystal, and otherwise PBEsol. In our tests on 15 crystals, r²SCAN's zero-point shifts were 40% over measured ones at the median. PBEsol's shifts are ABINIT's or Quantum ESPRESSO 7.5's, with our own pseudopotentials. r²SCAN's are VASP's, from displaced supercells. Our scripts join the sums and work out α, the expansion, supercells' force constants and, outside ABINIT, the longest waves."}, "caution": "Some of these results are doubtful; see the notes after them.", "structure": {"cell": {"a": 6.017}, "sites": [["Sr", "4a", 0, 0, 0], ["S", "4b", 0.5, 0.5, 0.5]], "relaxed_in": "r²SCAN+rVV10", "starting_structure": "a measured one from the Crystallography Open Database"}, "values": {"zero-point_shift_of_the_gap_with_r²SCAN's_phonons_in_meV": -135, "shift_of_the_gap_at_300_K_from_the_static_crystal's_with_r²SCAN's_phonons_in_meV": -186, "change_of_the_gap_with_temperature_near_300_K_with_r²SCAN's_phonons_in_meV/K": -0.326, "change_of_the_gap_with_temperature_near_300_K_at_a_fixed_lattice_with_r²SCAN's_phonons_in_meV/K": -0.407, "zero-point_shift_of_the_gap_at_a_fixed_lattice_with_r²SCAN's_phonons_in_meV": -145, "shift_of_the_gap_at_300_K_at_a_fixed_lattice_with_r²SCAN's_phonons_in_meV": -215, "band_gap_at_300_K_with_r²SCAN's_phonons_in_eV": 2.66, "Fröhlich_coupling_α_of_the_more_strongly_coupled_carrier_with_r²SCAN's_phonons": 2.4}, "notes_on_the_results": {"notes": ["The gap with temperature, by the non-adiabatic theory of Allen, Heine and Cardona in VASP, with r²SCAN's electrons and harmonic phonons in the ground state's own cell. Between the ground state's band edges this calculation has a gap of 2.90 eV.", "At a fixed lattice, zero-point motion moves the valence edge (at Γ) by +89 meV and the conduction edge (at X) by −56, and so the gap by −145. At 300 K these are +140, −75 and −215 meV.", "For comparison, the long-range field of polar phonons alone would bind a hole by 86 meV (α = 2.4, with ⟨√m⟩² = 0.82 electron masses), and an electron by 64 meV (α = 1.8, with ⟨√m⟩² = 0.46 electron masses). That is Fröhlich's αħω, with ε∞ = 4.3, ε₀ = 10.3 and a mean polar phonon of 36 meV. The Born charges and ε∞ are by perturbation theory in our DFT code, with r²SCAN.", "The phonons' mean energy is 20 meV. The atoms' root mean square displacements along one axis at 0 and 300 K are, in pm: S 5.3 and 9.4; Sr 4.2 and 9.2.", "The thermal expansion is by the quasi-harmonic approximation to first order, in the learned potential PET-OMAD, on a structure that the potential relaxed and DFT didn't. Put on the ground state's own cell, it changes the volume by +0.53% at 0 K and +1.44% at 300 K. In r²SCAN+rVV10 that moves the gap by +11 and +28 meV, with a slope of +0.081 meV/K near 300 K. A second learned potential, PET-MAD, gives its own expansion, likewise of a structure that it relaxed, by which the gap in r²SCAN+rVV10 moves by +9 and +22 meV, with a slope of +0.064 meV/K. Such potentials' expansions are typically 10 to 20% off measurement.", "In all, the gap lies −135 meV from the static crystal's at 0 K, and −186 meV at 300 K. Near 300 K it changes by −0.326 meV/K: −0.407 by vibrations and +0.081 by expansion. With r²SCAN+rVV10's static gap of 2.85 eV, that leaves 2.66 eV at 300 K.", "The phonons were calculated in one supercell, of 54 atoms and with one wave vector for its electrons, and interpolated to a mesh of 28×28×28, with a correction for longer polar waves. Halving that mesh moves the shifts at 0 and 300 K by 14 and 10 meV, and the slope by 0.03 meV/K. The sum's broadening, of 20 meV, makes the polar phonons' part of the slope a tenth or two too steep."], "on_the_method": {"caveats": ["A second learned potential, PET-MAD, gives its own expansion, likewise of a structure that it relaxed, by which the gap in r²SCAN+rVV10 moves by +9 and +22 meV, with a slope of +0.064 meV/K. Such potentials' expansions are typically 10 to 20% off measurement."]}}, "run_times": {"this_calculation": ["Our DFT code, r²SCAN single point (2 atoms, 6×6×6 k-mesh): 2 s on 4 vCPUs (Intel Xeon).", "Our DFT code, r²SCAN DFPT permittivity and Born charges with their ground state (2 atoms, 6×6×6 k-mesh, 6×6×6 k-mesh for the field's response in a reduced basis): 9 s on 4 vCPUs (Intel Xeon).", "The learned potential PET-OMAD, relaxation, and quasi-harmonic phonons in supercells (2-atom unit cell): 22 s on 4 vCPUs (AMD EPYC).", "Our DFT code, r²SCAN+rVV10 single point, 7 runs (2 atoms, 9×9×9 k-mesh): 2 s each on 4 vCPUs (Intel Xeon), summing to 14 s.", "Our DFT code, r²SCAN+rVV10 single point with band energies, 7 runs (2 atoms, 6×6×6 k-mesh, bands at 33 k-points): 2 to 5 s each on 4 vCPUs (Intel Xeon), summing to 23 s.", "The learned potential PET-MAD, relaxation, and quasi-harmonic phonons in supercells (2-atom unit cell): 24 s on 4 vCPUs (AMD EPYC)."]}}